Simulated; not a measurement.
{"series": "Scattering at the faces of W (bcc), flat and bare", "what_changes": "the face", "about": "These values are gathered from the members' own records, and the series may have further members that aren't given here. A pair of members is compared in the methods that have both. The methods disagree on it if two put it in opposite orders, each by more than any stated margin, and it's otherwise too close to tell if one is within that margin. Signs are counted likewise. A percentage is null where the mean size is within the margin. Agreement between methods doesn't show that they're right.", "quantities": [{"quantity": "drift_lost", "methods_and_checks": ["Plane-wave PAW DFT in the DFT code gave the probabilities with which the face reflects each Bloch state at the Fermi level of a half-infinite crystal into each other one. Boltzmann's equation then gave what that costs a current along the face, with the crystal's own band velocities and one mean free path for all states. Nothing is fitted. Each face is flat, and was relaxed in r²SCAN in its smallest repeat. All methods share those structures. Faces and their endings were chosen by their geometry, and not by their energies. drift_lost is 0 for a face that keeps every electron's velocity along it, and 1 for a diffuse one, and it passes 1 where electrons are turned back. One minus it is the specularity that gives a thick film the same resistivity under Fuchs' boundary condition on this crystal's own Fermi surface. That isn't the one that the free-electron formula would fit, nor the share that keeps its wavevector. The added resistivity times the thickness is for one such face on a film that is much thicker than the mean free path, and doesn't depend on that path. Both are means over the current's directions in the face, unless one is named. A point defect's cross-section is the rise in drift_lost over the flat bare face's, times the area for each defect. The atoms are frozen. Left out are roughness on scales beyond the cell, any conduction by surface states or by a covering layer itself, collisions while an electron lingers at the face, and a thin film's own quantised bands. This method missed its lab check. The main method differed from 14 measured rises in resistivity of thin single-crystal films, of 6 elemental metals, by a factor of 1.8 on average (all too low), with a guessed roughness or cover and the other face diffuse. In the one magnet it was over fourfold too low. It differed from 12 measured effects of covering or roughening a face by a factor of 2.0 on average, and on differences between one metal's covers did hardly better than predicting none. Nearly all of those measurements are from one laboratory. No compound has a firm check. Earlier calculations of scattering at faces missed too. For adsorbates in eight small cells, a cutoff of 570 eV, a thicker slab and a denser self-consistent mesh each moved drift_lost by at most 1.5%, four times the summed k-points by at most 3% (but one bare face's by 7%), and a deeper and finer relaxation by at most 6%. Cells 1.5 times as wide moved it by at most 3% for four rough faces and by +13% for an oxidised one, and raised four lone adsorbates' cross-sections by 0 to 23%. A smearing of 0.2 eV can itself change a face's reflections. Quantum wave packets, in tight-binding models fitted to DFT, were run on wide unrelaxed films 4 to 10 nm thick, with a lifetime of 15 fs. Their rise over the bulk's resistivity was the following multiple of this model's for the same finite film: 1.07 to 1.4 for rough Cu(111) and Cu(100), 1.4 to 1.6 for rough Rh(111), 1.6 to 2.4 for rough Mo(100), 0.8 to 0.9 for flat Cu(111), 1.2 to 1.3 for flat Rh(111), and 1.6 to 1.9 for flat Mo(100). On flat Cu(100) they gave a rise of 2 to 4%, where this model gives under 0.5%."], "members": [{"member": "W(110)", "note": "Its values are averaged over the thermal window at 300 K, and aren't the Fermi level's alone. With one lifetime in place of one path, its drift_lost in r²SCAN is 0.03.", "r²SCAN": 0.043, "PBEsol": 0.059, "LAK": 0.027, "PBEsol+SOC": 0.066}, {"member": "W(100)", "note": "In this cell the flat bare face is unreconstructed, though in a wider one it reconstructs, and its drift_lost in r²SCAN is then 0.43 at the Fermi level.", "r²SCAN": 0.671, "PBEsol": 0.64, "LAK": 0.666, "PBEsol+SOC": 0.659}], "agreement": {"margin": 0.02, "all methods": {"on_each_member's_sign": {"agree": 2, "disagree": 0}, "on_each_pair's_order": {"agree": 1, "disagree": 0}}, "PBEsol against r²SCAN": {"on_each_member's_sign": {"agree": 2, "disagree": 0}, "on_each_pair's_order": {"agree": 1, "disagree": 0}, "mean_difference": -0.0075, "mean_absolute_difference_as_percent_of_the_mean_size": 6.6, "mean_absolute_difference_in_changes_between_members_as_percent_of_their_mean_size": 7.5}, "LAK against r²SCAN": {"on_each_member's_sign": {"agree": 2, "disagree": 0}, "on_each_pair's_order": {"agree": 1, "disagree": 0}, "mean_difference": -0.0105, "mean_absolute_difference_as_percent_of_the_mean_size": 2.9, "mean_absolute_difference_in_changes_between_members_as_percent_of_their_mean_size": 1.8}, "PBEsol+SOC against r²SCAN": {"on_each_member's_sign": {"agree": 2, "disagree": 0}, "on_each_pair's_order": {"agree": 1, "disagree": 0}, "mean_difference": 0.0055, "mean_absolute_difference_as_percent_of_the_mean_size": 4.9, "mean_absolute_difference_in_changes_between_members_as_percent_of_their_mean_size": 5.6}}}, {"quantity": "one face's added resistivity times the film's thickness, in µΩ cm nm", "methods_and_checks": ["Plane-wave PAW DFT in the DFT code gave the probabilities with which the face reflects each Bloch state at the Fermi level of a half-infinite crystal into each other one. Boltzmann's equation then gave what that costs a current along the face, with the crystal's own band velocities and one mean free path for all states. Nothing is fitted. Each face is flat, and was relaxed in r²SCAN in its smallest repeat. All methods share those structures. Faces and their endings were chosen by their geometry, and not by their energies. drift_lost is 0 for a face that keeps every electron's velocity along it, and 1 for a diffuse one, and it passes 1 where electrons are turned back. One minus it is the specularity that gives a thick film the same resistivity under Fuchs' boundary condition on this crystal's own Fermi surface. That isn't the one that the free-electron formula would fit, nor the share that keeps its wavevector. The added resistivity times the thickness is for one such face on a film that is much thicker than the mean free path, and doesn't depend on that path. Both are means over the current's directions in the face, unless one is named. A point defect's cross-section is the rise in drift_lost over the flat bare face's, times the area for each defect. The atoms are frozen. Left out are roughness on scales beyond the cell, any conduction by surface states or by a covering layer itself, collisions while an electron lingers at the face, and a thin film's own quantised bands. This method missed its lab check. The main method differed from 14 measured rises in resistivity of thin single-crystal films, of 6 elemental metals, by a factor of 1.8 on average (all too low), with a guessed roughness or cover and the other face diffuse. In the one magnet it was over fourfold too low. It differed from 12 measured effects of covering or roughening a face by a factor of 2.0 on average, and on differences between one metal's covers did hardly better than predicting none. Nearly all of those measurements are from one laboratory. No compound has a firm check. Earlier calculations of scattering at faces missed too. For adsorbates in eight small cells, a cutoff of 570 eV, a thicker slab and a denser self-consistent mesh each moved drift_lost by at most 1.5%, four times the summed k-points by at most 3% (but one bare face's by 7%), and a deeper and finer relaxation by at most 6%. Cells 1.5 times as wide moved it by at most 3% for four rough faces and by +13% for an oxidised one, and raised four lone adsorbates' cross-sections by 0 to 23%. A smearing of 0.2 eV can itself change a face's reflections. Quantum wave packets, in tight-binding models fitted to DFT, were run on wide unrelaxed films 4 to 10 nm thick, with a lifetime of 15 fs. Their rise over the bulk's resistivity was the following multiple of this model's for the same finite film: 1.07 to 1.4 for rough Cu(111) and Cu(100), 1.4 to 1.6 for rough Rh(111), 1.6 to 2.4 for rough Mo(100), 0.8 to 0.9 for flat Cu(111), 1.2 to 1.3 for flat Rh(111), and 1.6 to 1.9 for flat Mo(100). On flat Cu(100) they gave a rise of 2 to 4%, where this model gives under 0.5%."], "members": [{"member": "W(110)", "note": "Its values are averaged over the thermal window at 300 K, and aren't the Fermi level's alone. With one lifetime in place of one path, its drift_lost in r²SCAN is 0.03.", "r²SCAN": 0.62, "PBEsol": 0.79, "LAK": 0.44, "PBEsol+SOC": 1.05}, {"member": "W(100)", "note": "In this cell the flat bare face is unreconstructed, though in a wider one it reconstructs, and its drift_lost in r²SCAN is then 0.43 at the Fermi level.", "r²SCAN": 13.04, "PBEsol": 11.08, "LAK": 15.27, "PBEsol+SOC": 13.32}], "agreement": {"margin": 0.3, "all methods": {"on_each_member's_sign": {"agree": 2, "disagree": 0}, "on_each_pair's_order": {"agree": 1, "disagree": 0}}, "PBEsol against r²SCAN": {"on_each_member's_sign": {"agree": 2, "disagree": 0}, "on_each_pair's_order": {"agree": 1, "disagree": 0}, "mean_difference": -0.895, "mean_absolute_difference_as_percent_of_the_mean_size": 15.6, "mean_absolute_difference_in_changes_between_members_as_percent_of_their_mean_size": 17.1}, "LAK against r²SCAN": {"on_each_member's_sign": {"agree": 2, "disagree": 0}, "on_each_pair's_order": {"agree": 1, "disagree": 0}, "mean_difference": 1.03, "mean_absolute_difference_as_percent_of_the_mean_size": 17.6, "mean_absolute_difference_in_changes_between_members_as_percent_of_their_mean_size": 19.4}, "PBEsol+SOC against r²SCAN": {"on_each_member's_sign": {"agree": 2, "disagree": 0}, "on_each_pair's_order": {"agree": 1, "disagree": 0}, "mean_difference": 0.355, "mean_absolute_difference_as_percent_of_the_mean_size": 5.2, "mean_absolute_difference_in_changes_between_members_as_percent_of_their_mean_size": 1.2}}}]}